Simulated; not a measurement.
{"formula": "BaLaMgSbO6", "space_group": "F-43m", "property": "elastic stiffness", "method": {"name": "r²SCAN, from the stresses under small strains with the atoms relaxed, at 0 K", "program": "dft", "known_error": "In our tests of r²SCAN on semiconductors and insulators without moments, the bulk modulus was typically 6% from the measured one (167 crystals), and the shear modulus 4%, mostly too high (57)."}, "notes": ["The values leave out spin–orbit coupling.", "The remaining notes are on the crystal's structure and ground state.", "The gap in r²SCAN is typically 20 to 30% too narrow, by our tests."], "caution": "Some of these results are doubtful; see the notes after them.", "values": {"bulk_modulus_GPa": null, "shear_modulus_GPa": null, "young_modulus_GPa": null, "poisson_ratio": null, "elastically_stable": null, "elastic_constants_GPa": null, "density_g_per_cm3": 6.63}, "structure": {"cell": {"a": 8.038}, "sites": [["Ba", "4a", 0, 0, 0], ["La", "4b", 0.5, 0.5, 0.5], ["Mg", "4c", 0.25, 0.25, 0.25], ["Sb", "4d", 0.75, 0.75, 0.75], ["O", "24g", 0.5048, 0.25, 0.25]], "relaxed_in": "r²SCAN", "starting_structure": "a calculated one from the Alexandria database"}, "ground_state": {"method": "r²SCAN", "program": "dft", "energy_above_hull_meV_per_atom": 50, "magnetic_order": "none"}, "notes_on_the_results": {"notes": ["A strain of about 1% moves atoms by up to 0.23 Å, too far for the stresses to be taken as linear in it, so there are no reliable elastic constants. The crystal is very soft along that motion, or unstable. Atoms of the site La move furthest, one of them roughly along b, under the strain ε₂ = +1%, ε₅ = +1.5%.", "A linear fit to the stresses all the same gives, in GPa, C₁₁ = 209, C₁₂ = 63.9, C₄₄ = 73.0 (atoms relaxed under strains of about 1%). Hill's mean of those gives a bulk modulus of 112 GPa and a shear modulus of 72.8 GPa. These numbers may be far off, and don't count as results.", "The remaining notes are on the crystal's structure and ground state.", "The crystal lies 50 meV per atom above another structure of this formula, one from our own calculations in space group P2_1/m."]}, "run_times": {"this_property": ["r²SCAN relaxation in a fixed cell for the elastic constants, 2 runs (10 atoms, 5×5×5 k-mesh): 24 s (7 steps) and 27 s (8 steps) on 4 vCPUs (AMD EPYC)."]}}